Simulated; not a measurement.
{"formula": "Ti3RuO8", "space_group": "Immm", "property": "effective masses", "method": {"name": "HSE06 without spin–orbit coupling or phonons, as the bare bands' conductivity masses, averaged over each edge's carriers at 300 K", "program": "dft", "known_error": "We have no test on magnets, and in our tests on 15 crystals without moments and with gaps over 1 eV, HSE06's electron masses were typically 10% from the measured ones, while holes' are less sure."}, "notes": ["The masses are averaged over any magnetic domains, with the moments held in their order, which a real crystal may have lost at 300 K.", "Holes at 300 K, from the DFT code's levels in HSE06, without spin–orbit coupling, which isn't set up here for magnets. The sums are on a k-mesh of 2,048 points, which is filled where there are carriers. HSE06's levels were found at 100 distinct points, and give a gap of 1.50 eV.", "The remaining notes are on the crystal's structure and ground state.", "Without a U, r²SCAN can turn an insulating oxide or halide with moments into a metal.", "r²SCAN can give a metal moments that are too large, or that the real one lacks, and can choose the wrong order."], "caution": "Some of these results are doubtful; see the notes after them.", "structure": {"cell": {"a": 5.95, "b": 6.478, "c": 6.536}, "sites": [["Ti", "2a", 0, 0, 0], ["Ti", "4f", 0.2461, 0.5, 0], ["Ru", "2b", 0, 0.5, 0.5], ["O", "4g", 0, 0.3064, 0], ["O", "4h", 0, 0.1983, 0.5], ["O", "8m", 0.2426, 0, 0.1994]], "relaxed_in": "r²SCAN", "starting_structure": "an ordered model of a disordered alloy, made by putting other elements into a structure from the Materials Project or the Crystallography Open Database and relaxing it with the learned potential PET-OMat"}, "values": {"electron_mass_mₑ": 1.0, "electron_mass_in_the_lightest_direction_mₑ": 0.62, "electron_mass_in_the_heaviest_direction_mₑ": 2.1, "electron_density_of_states_mass_mₑ": 1.1, "effective_density_of_conduction_states_at_300_K_per_cm3": 2.9e+19, "hole_mass_mₑ": 1.4, "hole_mass_in_the_lightest_direction_mₑ": 0.85, "hole_mass_in_the_heaviest_direction_mₑ": "over 50", "hole_density_of_states_mass_mₑ": 3.2, "effective_density_of_valence_states_at_300_K_per_cm3": 1.4e+20}, "ground_state": {"method": "r²SCAN", "program": "dft", "energy_above_hull_meV_per_atom": 46, "magnetic_order": "antiferromagnetic"}, "notes_on_the_results": {"notes": ["Electrons at 300 K, from the DFT code's levels in HSE06, without spin–orbit coupling, which isn't set up here for magnets. The sums are on a k-mesh of 2,880 points, which is filled where there are carriers. HSE06's levels were found at 327 distinct points, and give a gap of 1.50 eV.", "Over all their valleys, the conductivity mass is 0.62 mₑ along b, 1.26 along a and 2.11 along c, with a harmonic mean of 1.04. The density-of-states mass is 1.11 mₑ, and so the complexity factor is 1.1, which is that mass over the conductivity mass's harmonic mean in all three directions, both unrounded, to the power 3/2. Among the calculated states within 0.1 eV of the edge and the valleys within 0.2 eV, the next band of its spin lies at least 0.08 eV higher at the same wavevector.", "HSE06 can misplace one valley against another by 0.1 eV. The assured values, the least that are left with any one moved that far, though none beyond 0.2 eV is moved towards the edge, are 1.05 mₑ for the density-of-states mass and 1.1 for the complexity factor. With such a move either way, of the farther valleys too, or with none, the conductivity mass is estimated at 0.59 to 1.31 mₑ in whichever direction is then lightest, and 1.83 to 2.34 in the heaviest.", "The magnetic cell is twice as large as the crystal's primitive cell. That folds the bands, so the next band can be the same one, brought from another wavevector.", "Over all their valleys, the conductivity mass is 0.85 mₑ along c, 1.02 along a and over 1000 along b, with a harmonic mean of 1.39. The density-of-states mass is 3.16 mₑ, and so the complexity factor is 3.4, which is that mass over the conductivity mass's harmonic mean in all three directions, both unrounded, to the power 3/2. Among the calculated states within 0.1 eV of the edge, the next band of its spin lies at least 0.55 eV lower at the same wavevector.", "A mass over 50 mₑ is only rough.", "HSE06 can hold up moments and open a false gap in a compound of a 4d or 5d metal that is really a metal, as many ruthenates and molybdates are.", "The remaining notes are on the crystal's structure and ground state.", "The ground state leaves out spin–orbit coupling, which is strong on Ru, and can change or remove the moments, and with them the order and any gap."]}, "run_times": {"this_property": ["HSE06 single point with band energies, 63 runs (24 atoms, 54 k-points, spin-polarised): from 31 s (bands at 3 k-points) to 84 s (bands at 8 k-points) on 16 vCPUs (AMD EPYC), summing to 69 min."]}}